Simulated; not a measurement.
{"material": "amorphous SiO₂/largely crystalline HfO₂ with an oxide layer of 75% Pa and 25% Eu", "family": "dipole layers between amorphous silica and largely crystalline hafnia", "design": {"dopant": "Pa", "codopant": "Eu", "share": 25}, "added_cations_1e14_per_cm2": {"Eu": 1.81, "Pa": 5.44}, "method": "Learned potentials made this structure. NEP89 quenched the two films, and PET-MAD relaxed them, and then, with every mass set to 25 u, melted the middle of the stack at 5000 K, held it at 3200 K for 4.5 ps, cooled it to 1400 K in 9 ps and then to 100 K, and relaxed it. r²SCAN in VASP at 420 eV (PAW, Γ point, dipole correction) then relaxed it for up to 12 steps, towards 0.12 eV/Å. Atoms tagged 0 stayed where the potentials put them, and those tagged 2 moved as one body. A threshold shift is the vacuum step of a blank, which is the same stack with a layer of HfO₂, less this stack's. The learned potential is poor for open 4f shells, so it melted Y in place of Eu, and only the DFT relaxation tells the two apart. There Eu is trivalent, with its 4f electrons held in the core, so their levels are left out of the gap. Our DFT code has no PAW file of Eu, Gd or Yb with 4f in the core, so VASP calculated these cells. The undoped ones are our DFT code's.", "check_against_measurements": "This method missed its check: for six elements, differences between mean shifts were 0.32 V off, where 0.25 was allowed and predicting no change gives 0.44. That supports a large change's direction, and not its size. The other quantities are unchecked. No measured shift was compared for Eu. No measured shift was compared for Pa.", "limits": "There is no silicon channel, gate metal or fixed charge, and the layer was put at the interface by hand. The potentials have no explicit long-range electrostatics. PET-MAD's energies favour large dipoles more than r²SCAN's do, so it probably exaggerates differences between layers. The slab's free faces can set its gap. The melt's height is fixed by an assumed volume for each oxide, which the added thickness mostly repeats.", "note": "This is one small glass. Its step scatters from glass to glass by 0.6 to 1.2 V, depending on the layer, so only the mean of many is a prediction. A state's shares are of its weight inside VASP's PAW spheres, and another division would give other shares.", "zero_of_the_shifts": "The blank only adds HfO₂ to HfO₂, which should shift nothing, yet its vacuum step lies 0.26 ± 0.05 V from that of the stack with no layer, for an unknown cause. So the zero of these shifts is unsure by about that much, and those from the blank were mostly more negative than the measured ones.", "threshold_shift_of_all_cells_V": {"mean": -0.34, "standard_error": 0.055, "cells": 128, "mean_from_the_stack_with_no_layer": -0.075}, "r2SCAN": {"vacuum_step_hafnia_less_silica_eV": -1.03, "slab_gap_eV": 2.84, "highest_filled_state_shares": {"O": 0.62, "Si": 0.0, "Hf": 0.0, "Pa": 0.36, "Eu": 0.01}, "lowest_empty_state_shares": {"O": 0.03, "Si": 0.0, "Hf": 0.01, "Pa": 0.96, "Eu": 0.0}, "threshold_shift_V": -0.339, "largest_force_left_eV_per_angstrom": 0.062, "dopants": {"Eu": {"effective_coordination_number": 5.49, "oxygen_bond_angstrom": 2.327, "share_of_its_oxygens_on_Si": 0.18, "share_of_its_oxygens_on_Hf": 0.64}, "Pa": {"effective_coordination_number": 5.43, "oxygen_bond_angstrom": 2.176, "share_of_its_oxygens_on_Si": 0.19, "share_of_its_oxygens_on_Hf": 0.73}}, "Si_O_Si_bridges": 41, "oxygens_on_one_Si": 14, "O_O_bonds": 0}, "structure_from_the_learned_potentials": {"cell_angstrom": [10.5, 10.5, 30.0], "elements": "O O Si O O O O Si Si O O Si O O O Si O O Si Si Si O O Si O O O Si O O Si Si O O O O O Si Si O O O Si Si O O Si O O Si O O O O O O O O O Si O Si Si O O O O Si Si O O Si Hf O O O Hf Hf O O O Hf O Hf O Hf Hf O O Hf Hf O O O O Hf O O O O Hf Hf O Hf Hf O O O O O O O O O Hf Hf Hf Hf O O O O O Hf O O Hf O O O O Hf O O O Hf Hf O O O Hf O O O Pa O O O Pa O O O O Eu Pa O Pa O O O O O O O Eu Pa O O Pa O", "tags": "10001011101011000110110111110011001110110101000100010101111001010000100011221212111121222222212221121212211211221112122212211111111212221122122111111111111111111111111111", "positions_angstrom": [[9.72, 2.972, 10.276], [0.514, 7.755, 8.133], [7.578, 5.099, 6.172], [5.448, 2.96, 7.526], [0.145, 3.541, 15.881], [6.96, 9.418, 5.954], [9.328, 8.267, 12.16], [10.123, 4.447, 10.861], [2.598, 0.579, 9.541], [1.35, 4.02, 5.587], [6.387, 9.351, 14.76], [0.034, 3.964, 6.572], [1.269, 1.458, 9.699], [4.919, 2.991, 15.474], [3.249, 5.728, 5.817], [6.077, 6.374, 8.425], [7.47, 6.648, 5.598], [9.908, 5.801, 9.885], [10.195, 1.441, 10.058], [3.808, 7.034, 6.582], [6.503, 0.681, 12.541], [9.136, 4.803, 12.068], [5.039, 7.69, 5.753], [0.012, 1.926, 16.283], [2.48, 4.13, 14.94], [9.857, 0.398, 11.241], [6.578, 1.094, 10.953], [5.086, 4.963, 10.888], [6.71, 7.757, 7.858], [0.316, 5.029, 7.763], [6.564, 10.346, 9.832], [5.372, 1.459, 15.191], [4.504, 6.445, 7.956], [2.979, 3.756, 7.658], [7.937, 10.419, 12.867], [3.062, 0.131, 11.004], [1.217, 4.358, 11.187], [4.164, 3.02, 8.483], [1.17, 4.814, 15.59], [8.986, 1.364, 15.973], [4.05, 3.232, 5.335], [1.962, 6.253, 9.595], [5.555, 2.891, 5.919], [8.834, 9.7, 11.633], [9.461, 0.794, 8.766], [3.743, 1.508, 8.891], [9.966, 0.881, 7.236], [5.209, 9.463, 10.085], [0.534, 10.145, 6.923], [2.902, 4.169, 6.067], [2.411, 9.718, 8.663], [6.033, 6.085, 10.019], [6.595, 4.036, 5.407], [4.369, 9.168, 17.23], [0.008, 2.388, 6.959], [6.291, 1.653, 13.804], [6.093, 4.734, 12.12], [3.685, 5.532, 11.439], [1.441, 6.692, 12.245], [0.559, 6.25, 8.774], [9.084, 4.483, 6.006], [4.211, 9.581, 11.382], [1.488, 8.949, 7.577], [4.666, 3.8, 9.825], [8.576, 0.774, 6.426], [6.12, 1.372, 5.744], [6.996, 5.216, 7.707], [7.029, 0.372, 6.68], [2.116, 5.734, 11.151], [2.605, 8.134, 6.691], [6.599, 0.377, 8.305], [6.583, 7.89, 6.234], [8.091, 10.057, 15.314], [2.827, 8.926, 20.975], [6.516, 5.543, 24.657], [1.597, 0.295, 22.851], [4.26, 3.921, 20.492], [2.708, 9.042, 23.133], [7.149, 3.557, 16.689], [9.374, 3.793, 22.653], [5.554, 5.609, 20.558], [4.803, 8.492, 13.982], [8.576, 5.554, 20.924], [9.567, 3.68, 20.56], [4.073, 2.045, 24.622], [1.467, 8.729, 19.185], [0.121, 0.292, 24.238], [4.127, 0.296, 22.657], [9.322, 2.045, 24.613], [2.711, 2.045, 23.142], [7.958, 5.542, 23.13], [9.32, 5.548, 24.609], [6.517, 9.038, 24.658], [0.046, 9.226, 20.517], [1.264, 2.043, 24.665], [5.372, 0.289, 24.242], [4.124, 3.792, 22.658], [8.076, 9.126, 21.038], [0.752, 4.054, 19.734], [6.843, 3.79, 22.85], [4.17, 7.172, 20.503], [5.371, 7.29, 24.236], [9.573, 8.729, 15.049], [5.372, 3.791, 24.243], [7.959, 2.042, 23.135], [5.376, 0.582, 19.087], [10.358, 7.392, 18.78], [1.594, 3.793, 22.852], [5.281, 8.966, 20.447], [0.097, 1.896, 17.91], [9.371, 7.292, 22.646], [6.844, 0.291, 22.848], [8.515, 3.867, 18.853], [1.068, 0.872, 15.655], [1.659, 2.365, 19.168], [0.119, 3.793, 24.241], [2.682, 0.044, 16.508], [2.708, 5.544, 23.136], [1.263, 5.545, 24.659], [9.375, 0.296, 22.651], [0.255, 1.733, 20.568], [4.122, 7.29, 22.652], [6.516, 2.039, 24.662], [3.945, 0.137, 20.433], [5.876, 3.423, 19.264], [3.063, 5.509, 21.069], [9.306, 0.364, 20.606], [8.203, 2.082, 21.027], [0.373, 6.168, 15.126], [2.84, 1.906, 17.297], [4.931, 6.853, 15.178], [0.119, 7.292, 24.233], [7.687, 7.418, 19.146], [1.59, 7.293, 22.841], [4.074, 9.041, 24.608], [7.958, 9.042, 23.128], [3.467, 3.736, 16.719], [3.187, 2.061, 20.881], [6.842, 7.292, 22.84], [1.265, 9.04, 24.658], [9.201, 7.51, 20.459], [9.323, 9.043, 24.603], [4.072, 5.545, 24.613], [6.202, 7.636, 12.64], [6.76, 5.395, 18.708], [4.884, 5.143, 17.102], [7.846, 6.014, 14.157], [1.078, 9.816, 13.077], [3.588, 7.192, 16.902], [4.108, 0.453, 15.093], [1.606, 8.874, 17.18], [2.042, 5.387, 16.925], [2.407, 0.124, 19.057], [6.276, 5.026, 15.242], [6.343, 9.196, 18.567], [2.782, 7.229, 18.997], [7.497, 2.12, 17.944], [8.174, 0.356, 18.884], [7.878, 8.999, 17.005], [6.407, 0.918, 16.37], [3.657, 8.36, 12.228], [7.818, 9.432, 10.359], [7.601, 6.026, 16.905], [3.194, 3.786, 18.85], [9.387, 7.272, 16.74], [7.704, 6.409, 12.204], [5.173, 10.243, 12.565], [5.238, 7.19, 18.562], [0.892, 8.118, 13.741], [2.899, 8.417, 14.979]]}, "structure_after_r2SCAN": {"cell_angstrom": [10.5, 10.5, 30.0], "elements": "O O Si O O O O Si Si O O Si O O O Si O O Si Si Si O O Si O O O Si O O Si Si O O O O O Si Si O O O Si Si O O Si O O Si O O O O O O O O O Si O Si Si O O O O Si Si O O Si Hf O O O Hf Hf O O O Hf O Hf O Hf Hf O O Hf Hf O O O O Hf O O O O Hf Hf O Hf Hf O O O O O O O O O Hf Hf Hf Hf O O O O O Hf O O Hf O O O O Hf O O O Hf Hf O O O Hf O O O Pa O O O Pa O O O O Eu Pa O Pa O O O O O O O Eu Pa O O Pa O", "tags": "10001011101011000110110111110011001110110101000100010101111001010000100011221212111121222222212221121212211211221112122212211111111212221122122111111111111111111111111111", "positions_angstrom": [[9.718, 3.001, 10.217], [0.514, 7.755, 8.133], [7.578, 5.099, 6.172], [5.448, 2.96, 7.526], [0.16, 3.596, 15.858], [6.96, 9.418, 5.954], [9.344, 8.333, 12.182], [10.093, 4.46, 10.847], [2.596, 0.582, 9.536], [1.35, 4.02, 5.587], [6.419, 9.446, 14.694], [0.034, 3.964, 6.572], [1.27, 1.471, 9.676], [4.852, 3.034, 15.429], [3.249, 5.728, 5.817], [6.077, 6.374, 8.425], [7.47, 6.648, 5.598], [9.895, 5.823, 9.876], [10.2, 1.469, 10.04], [3.808, 7.034, 6.582], [6.497, 0.739, 12.509], [9.068, 4.793, 12.023], [5.039, 7.69, 5.753], [-0.006, 1.979, 16.266], [2.48, 4.222, 14.901], [9.863, 0.45, 11.238], [6.56, 1.134, 10.917], [5.075, 4.965, 10.901], [6.71, 7.757, 7.858], [0.316, 5.029, 7.763], [6.559, 10.361, 9.831], [5.343, 1.521, 15.127], [4.504, 6.445, 7.956], [2.979, 3.756, 7.658], [7.946, 10.513, 12.856], [3.066, 0.144, 10.999], [1.18, 4.382, 11.208], [4.164, 3.02, 8.483], [1.164, 4.886, 15.574], [8.959, 1.441, 15.986], [4.05, 3.232, 5.335], [1.96, 6.24, 9.59], [5.555, 2.891, 5.919], [8.844, 9.764, 11.647], [9.461, 0.794, 8.766], [3.743, 1.508, 8.891], [9.966, 0.881, 7.236], [5.209, 9.465, 10.071], [0.534, 10.145, 6.923], [2.902, 4.169, 6.067], [2.411, 9.718, 8.663], [6.03, 6.086, 10.023], [6.595, 4.036, 5.407], [4.411, 9.228, 17.225], [0.008, 2.388, 6.959], [6.239, 1.746, 13.733], [6.071, 4.769, 12.151], [3.662, 5.525, 11.43], [1.417, 6.751, 12.21], [0.559, 6.25, 8.774], [9.084, 4.483, 6.006], [4.212, 9.591, 11.37], [1.488, 8.949, 7.577], [4.671, 3.805, 9.824], [8.576, 0.774, 6.426], [6.12, 1.372, 5.744], [6.996, 5.216, 7.707], [7.029, 0.372, 6.68], [2.094, 5.75, 11.158], [2.605, 8.134, 6.691], [6.599, 0.377, 8.305], [6.583, 7.89, 6.234], [8.106, 10.149, 15.304], [2.852, 8.976, 20.937], [6.545, 5.584, 24.594], [1.626, 0.336, 22.788], [4.234, 3.979, 20.453], [2.737, 9.083, 23.069], [6.928, 3.641, 16.826], [9.403, 3.834, 22.589], [5.535, 5.641, 20.47], [4.828, 8.568, 13.974], [8.597, 5.593, 20.869], [9.551, 3.705, 20.5], [4.103, 2.086, 24.558], [1.515, 8.789, 19.193], [0.151, 0.332, 24.175], [4.156, 0.337, 22.594], [9.352, 2.086, 24.549], [2.74, 2.086, 23.078], [7.987, 5.583, 23.066], [9.35, 5.588, 24.545], [6.547, 9.079, 24.594], [0.055, 9.277, 20.478], [1.294, 2.084, 24.602], [5.402, 0.33, 24.178], [4.154, 3.833, 22.594], [8.079, 9.141, 20.953], [0.732, 4.085, 19.683], [6.872, 3.831, 22.787], [4.205, 7.213, 20.463], [5.4, 7.331, 24.172], [9.592, 8.842, 15.031], [5.401, 3.832, 24.179], [7.989, 2.083, 23.071], [5.464, 0.645, 19.085], [10.449, 7.418, 18.8], [1.623, 3.834, 22.788], [5.289, 9.015, 20.422], [0.157, 1.938, 17.882], [9.401, 7.332, 22.582], [6.873, 0.332, 22.784], [8.437, 3.863, 18.836], [1.043, 0.907, 15.63], [1.657, 2.393, 19.14], [0.148, 3.834, 24.177], [2.677, 0.088, 16.419], [2.737, 5.585, 23.072], [1.293, 5.586, 24.596], [9.405, 0.337, 22.587], [0.251, 1.768, 20.524], [4.151, 7.331, 22.588], [6.546, 2.08, 24.598], [3.98, 0.198, 20.391], [5.847, 3.429, 19.267], [3.066, 5.577, 21.02], [9.317, 0.398, 20.548], [8.199, 2.097, 20.971], [0.386, 6.254, 15.109], [2.872, 1.93, 17.227], [4.954, 6.948, 15.161], [0.148, 7.333, 24.169], [7.802, 7.418, 19.027], [1.62, 7.334, 22.777], [4.103, 9.082, 24.544], [7.987, 9.082, 23.064], [3.437, 3.792, 16.697], [3.218, 2.106, 20.851], [6.871, 7.333, 22.776], [1.295, 9.08, 24.594], [9.243, 7.533, 20.417], [9.352, 9.084, 24.539], [4.102, 5.586, 24.549], [6.2, 7.641, 12.645], [6.758, 5.424, 18.615], [4.812, 5.243, 17.082], [7.892, 6.07, 14.073], [1.099, 9.886, 13.038], [3.598, 7.281, 16.883], [4.11, 0.478, 15.013], [1.661, 8.929, 17.196], [2.033, 5.454, 16.912], [2.432, 0.193, 19.072], [6.235, 5.052, 15.133], [6.441, 9.202, 18.616], [2.841, 7.308, 18.965], [7.276, 2.135, 18.034], [8.16, 0.354, 18.851], [7.856, 9.088, 16.971], [6.396, 1.013, 16.298], [3.664, 8.386, 12.246], [7.82, 9.466, 10.383], [7.55, 6.074, 16.804], [3.182, 3.804, 18.811], [9.378, 7.335, 16.75], [7.706, 6.45, 12.148], [5.196, 10.261, 12.53], [5.32, 7.263, 18.533], [0.894, 8.192, 13.714], [2.908, 8.508, 14.994]]}, "run_times": ["melt and quench of 2 cells with the learned potential PET-MAD, 64 runs (170 atoms): 2,748 to 5,863 s each on 4 vCPUs (AMD EPYC, Intel Xeon).", "r²SCAN relaxation in VASP, 128 runs (170 atoms): 1,240 to 6,112 s each on 16 vCPUs (AMD EPYC, Intel Xeon).", "HSE06 single point in VASP, 4 runs (170 atoms): 1,778 to 3,280 s each on 16 vCPUs (AMD EPYC)."]}